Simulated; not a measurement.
{"material": "amorphous Nb₀.₉Zr₀.₁O₂.₄₅ on GaSb", "family": "amorphous insulators on silicon, germanium and other cubic channels", "design": {"channel": "GaSb", "host": "Nb", "guest": "Zr", "share": 0.1, "nitrogen": 0}, "what": "one cell of amorphous Nb₀.₉Zr₀.₁O₂.₄₅", "formula": "Nb26Zr3O71", "method": "Quenched from the melt with the learned potential PET-MAD, which also gave the vibrations, and relaxed with its cell in r²SCAN (our DFT code). The gap with vibrations is from one snapshot, so its difference from the gap at rest is noisy. A gap is at Γ. It passes over one filled level for every 20 anions, and up to as many empty ones that are spread over fewer than ten atoms. The number of empty levels that are passed over is 0 in r²SCAN, 0 in HSE06, and in dielectric-dependent PBE0 0 at rest and 2 in the snapshot. So those four gaps may not all end on the same level. With no empty level passed over in each, and the same filled ones, the gaps would be 3.43, 4.46, 5.14 and 4.81 eV. Our DFT code is version 0.2.0, and VASP is version 6.6.1, in our patched build r10. PET-MAD gives forces in two ways, as the gradient of its energy and by a quicker direct prediction, which needn't agree with it. This cell was quenched with the gradient, and the glasses in the method's own check against measurements with the direct forces. The optical permittivity is from r²SCAN in VASP.", "check_against_measurements": {"summary": "This method failed its check, against internal photoemission from one group on 12 channels and photoemission from seven groups on silicon. Between channels, a change in the insulator's conduction edge over the channel's valence edge was 0.68 eV off (root mean square), where 0.5 was allowed and predicting no change gives 0.70. A change of insulator was 0.69 eV off for electrons, against 0.64, and 0.87 for holes, against 0.92. Without silica, both were about twice as far off as predicting no change. Against internal photoemission, the conduction edges of insulators other than silica lay 0.5 eV too low on silicon, on average, and 0.5 eV too high on germanium. Barriers for holes were 0.7 eV too high on average, and Al₂O₃'s and HfO₂'s on silicon 0.9 to 2.3 eV too high. Nine of the alloy channels weren't compared, SiGe among them. The channel's gap, which the barrier for electrons subtracts, is unchecked, as are the density, the permittivity and the bonds.", "properties": {}}, "caveats": ["By our own rule, a cell is partly crystallised if its cations' strongest Bragg peak is over half a perfect crystal's. Glassy ones have 0.15 to 0.4 of it, and some lie between.", "The hybrid's gaps of these glasses can miss those of real films by about 2 eV either way. Silica's is 9.9 eV against a measured 8.9 (Afanas'ev and Stesmans, 2000)."], "quench_ps": 13.8, "partly_crystallised": false, "density_g_cm3": 4.013, "optical_permittivity_zz": 4.164, "gap_ev": {"r2scan": 3.428, "hse06": 4.461, "dielectric_dependent_pbe0": 5.135, "dielectric_dependent_pbe0_with_vibrations": 5.096}, "cations": {"Nb": {"anions_around": 5.385, "median_bond_angstrom": 1.941}, "Zr": {"anions_around": 6.0, "median_bond_angstrom": 2.094}}, "largest_force_left_ev_angstrom": 0.055, "structure_from_learned_potential": {"lattice_angstrom": [[11.698, 0.0, 0.0], [0.0, 11.698, 0.0], [0.0, 0.0, 11.698]], "sites_fractional": [["O", 0.9176, 0.3283, 0.2275], ["Nb", 0.2168, 0.4147, 0.2474], ["Nb", 0.2067, 0.9254, 0.8964], ["Nb", 0.7084, 0.4398, 0.9008], ["O", 0.858, 0.0377, 0.9192], ["O", 0.7981, 0.1411, 0.407], ["O", 0.1963, 0.7697, 0.8926], ["Nb", 0.9432, 0.067, 0.7679], ["Nb", 0.4073, 0.1023, 0.4632], ["O", 0.7002, 0.6912, 0.4829], ["O", 0.8064, 0.9179, 0.4797], ["O", 0.1561, 0.0886, 0.1878], ["Nb", 0.5364, 0.632, 0.1819], ["Nb", 0.6742, 0.1986, 0.3342], ["O", 0.8513, 0.5247, 0.3661], ["O", 0.969, 0.094, 0.6136], ["O", 0.6809, 0.9789, 0.0213], ["O", 0.5448, 0.5574, 0.3276], ["Nb", 0.8485, 0.7183, 0.8285], ["O", 0.0217, 0.1736, 0.3743], ["Nb", 0.802, 0.4584, 0.1965], ["Nb", 0.4584, 0.936, 0.7048], ["O", 0.779, 0.0319, 0.7311], ["O", 0.0513, 0.7599, 0.2446], ["O", 0.4525, 0.5671, 0.6452], ["O", 0.3546, 0.3473, 0.6852], ["O", 0.2359, 0.5106, 0.5525], ["O", 0.9003, 0.4397, 0.5885], ["O", 0.5569, 0.9648, 0.8295], ["Nb", 0.1433, 0.6038, 0.8843], ["O", 0.3808, 0.2074, 0.0766], ["O", 0.4339, 0.4121, 0.4751], ["Zr", 0.938, 0.0352, 0.4571], ["O", 0.0694, 0.4733, 0.8105], ["O", 0.5886, 0.34, 0.0028], ["O", 0.3883, 0.9392, 0.4427], ["O", 0.1404, 0.5492, 0.2988], ["Nb", 0.6167, 0.9285, 0.1631], ["O", 0.5775, 0.8888, 0.5942], ["O", 0.1334, 0.3141, 0.1617], ["O", 0.5644, 0.4539, 0.814], ["O", 0.7922, 0.4155, 0.0427], ["Nb", 0.8675, 0.9652, 0.0682], ["O", 0.2146, 0.3459, 0.3844], ["O", 0.9591, 0.6726, 0.4652], ["O", 0.9318, 0.5639, 0.1757], ["Nb", 0.9996, 0.7702, 0.606], ["O", 0.9867, 0.6671, 0.8889], ["O", 0.5877, 0.7755, 0.1191], ["Nb", 0.4098, 0.467, 0.7692], ["O", 0.9167, 0.1063, 0.1373], ["O", 0.8241, 0.8301, 0.9486], ["O", 0.6953, 0.3471, 0.2746], ["O", 0.6724, 0.483, 0.5359], ["O", 0.2467, 0.9646, 0.0456], ["O", 0.8051, 0.3751, 0.8025], ["O", 0.2557, 0.8888, 0.2613], ["O", 0.9686, 0.2154, 0.8071], ["O", 0.7515, 0.5929, 0.8831], ["Nb", 0.3314, 0.0767, 0.1526], ["O", 0.9379, 0.8472, 0.7363], ["O", 0.6414, 0.0975, 0.2226], ["O", 0.1128, 0.3178, 0.6223], ["O", 0.6962, 0.5761, 0.1791], ["O", 0.1303, 0.7053, 0.6656], ["Nb", 0.015, 0.206, 0.2237], ["Nb", 0.3472, 0.7964, 0.3729], ["Nb", 0.6693, 0.8444, 0.4724], ["O", 0.366, 0.4088, 0.1968], ["O", 0.5486, 0.1794, 0.4366], ["Nb", 0.7172, 0.9424, 0.8493], ["O", 0.3276, 0.977, 0.8137], ["O", 0.3623, 0.3972, 0.9208], ["Nb", 0.2468, 0.3536, 0.5527], ["O", 0.0186, 0.9043, 0.0651], ["Nb", 0.1092, 0.9219, 0.2036], ["O", 0.7111, 0.8046, 0.7719], ["O", 0.3609, 0.1209, 0.3011], ["Nb", 0.0009, 0.6273, 0.3047], ["O", 0.4868, 0.5362, 0.0684], ["O", 0.0824, 0.0037, 0.8311], ["Nb", 0.443, 0.366, 0.0487], ["O", 0.866, 0.6565, 0.6611], ["O", 0.2917, 0.1901, 0.5135], ["O", 0.4341, 0.6885, 0.4741], ["O", 0.7863, 0.9053, 0.1916], ["O", 0.0074, 0.9647, 0.3095], ["O", 0.4027, 0.7083, 0.2457], ["Zr", 0.9775, 0.3679, 0.7256], ["O", 0.2885, 0.5793, 0.7877], ["O", 0.4597, 0.9794, 0.141], ["O", 0.2267, 0.7441, 0.4555], ["Nb", 0.5227, 0.5339, 0.4847], ["Zr", 0.297, 0.6674, 0.607], ["Nb", 0.8182, 0.5568, 0.5221], ["O", 0.4412, 0.0698, 0.6243], ["O", 0.3726, 0.8052, 0.6792], ["O", 0.5984, 0.8782, 0.332], ["O", 0.0347, 0.8968, 0.5245], ["O", 0.1758, 0.554, 0.0197]]}, "structure_after_r2scan": {"lattice_angstrom": [[11.553, -0.304, 0.168], [-0.304, 11.699, 0.086], [0.168, 0.086, 11.723]], "sites_fractional": [["O", 0.9087, 0.3198, 0.2233], ["Nb", 0.2145, 0.423, 0.2436], ["Nb", 0.2009, 0.9234, 0.9097], ["Nb", 0.7033, 0.4322, 0.8984], ["O", 0.8636, 0.0312, 0.915], ["O", 0.8013, 0.1516, 0.4267], ["O", 0.1909, 0.7682, 0.8983], ["Nb", 0.9538, 0.0622, 0.7625], ["Nb", 0.4055, 0.1079, 0.471], ["O", 0.6929, 0.6867, 0.4955], ["O", 0.7908, 0.9172, 0.4615], ["O", 0.1607, 0.0916, 0.1891], ["Nb", 0.5375, 0.6339, 0.1764], ["Nb", 0.6829, 0.1999, 0.3444], ["O", 0.8461, 0.5285, 0.3625], ["O", 0.9843, 0.0847, 0.6072], ["O", 0.6832, 0.9787, 0.0231], ["O", 0.549, 0.5686, 0.3271], ["Nb", 0.8491, 0.7163, 0.8313], ["O", 0.0198, 0.1721, 0.3656], ["Nb", 0.799, 0.4576, 0.1896], ["Nb", 0.4584, 0.9429, 0.7124], ["O", 0.788, 0.0231, 0.7267], ["O", 0.0526, 0.7592, 0.2421], ["O", 0.4559, 0.5721, 0.6431], ["O", 0.3462, 0.352, 0.6839], ["O", 0.2377, 0.5156, 0.5506], ["O", 0.8964, 0.4393, 0.584], ["O", 0.5623, 0.972, 0.8313], ["Nb", 0.1425, 0.5999, 0.8866], ["O", 0.376, 0.212, 0.0812], ["O", 0.428, 0.4201, 0.4739], ["Zr", 0.935, 0.0334, 0.4535], ["O", 0.0662, 0.4708, 0.8107], ["O", 0.5817, 0.3363, 1.0], ["O", 0.39, 0.9478, 0.4468], ["O", 0.1404, 0.5523, 0.3053], ["Nb", 0.6155, 0.9331, 0.1662], ["O", 0.5777, 0.8984, 0.598], ["O", 0.1338, 0.32, 0.1556], ["O", 0.5609, 0.4478, 0.8088], ["O", 0.7904, 0.4125, 0.0378], ["Nb", 0.8733, 0.957, 0.0651], ["O", 0.2111, 0.3494, 0.3789], ["O", 0.9611, 0.6685, 0.4663], ["O", 0.9414, 0.5551, 0.1735], ["Nb", 0.0025, 0.7661, 0.605], ["O", 0.9828, 0.6598, 0.8882], ["O", 0.5905, 0.7766, 0.1156], ["Nb", 0.4073, 0.4682, 0.768], ["O", 0.9233, 0.1026, 0.1262], ["O", 0.8255, 0.8244, 0.9522], ["O", 0.6914, 0.3472, 0.2758], ["O", 0.6677, 0.4744, 0.5331], ["O", 0.2499, 0.9587, 0.0571], ["O", 0.7995, 0.3674, 0.7989], ["O", 0.26, 0.8988, 0.2678], ["O", 0.9715, 0.2129, 0.7982], ["O", 0.7462, 0.5869, 0.8816], ["Nb", 0.3312, 0.0795, 0.1634], ["O", 0.9418, 0.8431, 0.7368], ["O", 0.6554, 0.0876, 0.2407], ["O", 0.1052, 0.322, 0.6134], ["O", 0.6978, 0.5738, 0.1715], ["O", 0.1342, 0.7084, 0.6628], ["Nb", 0.0123, 0.2077, 0.2155], ["Nb", 0.3612, 0.8025, 0.3678], ["Nb", 0.6522, 0.8364, 0.473], ["O", 0.3672, 0.4193, 0.196], ["O", 0.5526, 0.1861, 0.4451], ["Nb", 0.7197, 0.9384, 0.8504], ["O", 0.3292, 0.9728, 0.8274], ["O", 0.3531, 0.3988, 0.9213], ["Nb", 0.2457, 0.3586, 0.5457], ["O", 0.0282, 0.9043, 0.0607], ["Nb", 0.1129, 0.9189, 0.2049], ["O", 0.7065, 0.7988, 0.7805], ["O", 0.3682, 0.1273, 0.3061], ["Nb", 0.0001, 0.6229, 0.3054], ["O", 0.4926, 0.5397, 0.0585], ["O", 0.0886, 0.0054, 0.8335], ["Nb", 0.4364, 0.3712, 0.0459], ["O", 0.8635, 0.6537, 0.662], ["O", 0.2874, 0.1942, 0.5146], ["O", 0.4479, 0.7036, 0.4757], ["O", 0.7869, 0.9019, 0.191], ["O", 0.0039, 0.9628, 0.3053], ["O", 0.3998, 0.7041, 0.2433], ["Zr", 0.9723, 0.3679, 0.7224], ["O", 0.2879, 0.5816, 0.7882], ["O", 0.464, 0.9831, 0.1473], ["O", 0.2384, 0.7449, 0.4527], ["Nb", 0.5271, 0.5408, 0.4839], ["Zr", 0.303, 0.6715, 0.6067], ["Nb", 0.816, 0.5551, 0.5234], ["O", 0.4341, 0.0753, 0.6323], ["O", 0.3739, 0.8082, 0.6864], ["O", 0.5781, 0.8616, 0.3318], ["O", 0.0289, 0.8931, 0.5177], ["O", 0.1729, 0.549, 0.0216]]}, "run_times": ["r²SCAN and HSE06 on the channel's crystal in our DFT code (8 atoms): 64 s on 16 vCPUs (AMD EPYC).", "melt and quench of the insulator on the channel with PET-MAD, 10 runs (245 atoms): 671 to 1,405 s each on 16 vCPUs (AMD EPYC, Intel Xeon).", "r²SCAN relaxation of the stack in our DFT code, 10 runs (245 atoms): 485 to 828 s each on 16 vCPUs (AMD EPYC, Intel Xeon).", "melt, quench and vibrations of the glass with PET-MAD, on its energy's gradient, 6 runs (100 atoms): 3,254 to 3,373 s each on 4 vCPUs (AMD EPYC).", "r²SCAN relaxation of the glass in our DFT code, 6 runs (100 atoms): 130 to 1,316 s each on 16 vCPUs (AMD EPYC, Intel Xeon).", "levels of the glass in our DFT code, once with HSE06 and twice with dielectric-dependent PBE0, 6 runs (100 atoms): 239 to 862 s each on 16 vCPUs (AMD EPYC, Intel Xeon)."]}